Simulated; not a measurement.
{"formula": "La2AgAu4Ga3", "space_group": "P-4m2", "property": "orbital make-up of the electronic states", "method": {"name": "r²SCAN, with Löwdin's projections of the states", "program": "our DFT code", "known_error": "In our tests on 61 crystals, our DFT code and VASP agreed within 0.05 eV on a centre and 1 point on a share nine times in ten, but another choice of orbitals often changes a share by 10 to 60% of itself, and typically moves a centre by 0.1 eV, or by 0.3 for an early metal's d and 0.7 for a metal's p."}, "notes": ["Our DFT code projects the states on free atoms' orbitals, made orthogonal by Löwdin's method, and our own script averages over energy, so counts and shares are approximate.", "A shell's centre is the mean energy of the middle 80% of its filled states, over all its element's atoms, and its marks are the means around their 10% and 90% points. Its count includes its share of the bonds, so a formally empty shell has one too.", "Energies are from the Fermi level, and states are counted down to −12 eV, or −17 for La 5d, Ga 4s and Ga 4p. A shell may have gaps between its marks, so its centre is a mean and needn't be a level. Weight in a distant band can pull a mark far out, and the centre too.", "Densities of states are of both spins, and are converged to about 5%, except beside narrow peaks and in dips. Those at the Fermi level are averaged over about 0.1 eV, so beside a steep edge they take in its tail.", "The rest of the states lies in shells that aren't named, such as most elements' outer s, or in no orbital, as between the atoms. Most metals' empty p shells aren't projected on, so their neighbours' counts and shares take in part of that weight.", "The d shell of La is wide enough to take in part of the neighbours' states, so its weight in the filled states and at the Fermi level can be too high.", "The f shell of La is empty in the free atom, so its count is mixed in from other states, and its weight in the filled states and at the Fermi level depends much on the projection.", "These states are calculated without spin–orbit coupling, which would split Au 5d."], "values": {"filled_shells": {"La 5d": {"electrons_per_atom": 2.0, "centre_eV": -2.47, "lower_mark_eV": -6.8, "upper_mark_eV": -0.2}, "La 4f": {"electrons_per_atom": 0.2, "centre_eV": -1.85, "lower_mark_eV": -5.5, "upper_mark_eV": -0.1}, "Ag 4d": {"electrons_per_atom": 9.8, "centre_eV": -4.9, "lower_mark_eV": -6.1, "upper_mark_eV": -3.4}, "Au 5d": {"electrons_per_atom": 9.6, "centre_eV": -5.01, "lower_mark_eV": -6.2, "upper_mark_eV": -3.6}, "Ga 4s": {"electrons_per_atom": 1.3, "centre_eV": -6.5, "lower_mark_eV": -8.7, "upper_mark_eV": -1.6}, "Ga 4p": {"electrons_per_atom": 2.4, "centre_eV": -2.9, "lower_mark_eV": -6.2, "upper_mark_eV": -0.3}}, "states_at_the_fermi_level_per_eV_per_atom": 0.5, "mean_states_per_eV_per_atom_in_ranges_from_the_fermi_level": {"−1.5 to 0 eV": 0.49, "−0.3 to 0 eV": 0.63, "0 to 0.3 eV": 0.56, "0 to 1.5 eV": 0.46}, "shares_at_the_fermi_level_percent": {"Ga 4p": 37, "La 5d": 36, "Au 5d": 8, "La 4f": 4, "Ga 4s": 2, "Ag 4d": 1, "the rest": 11}, "states_at_the_fermi_level_per_eV_per_atom_of_its_element": {"La 5d": 0.89, "La 4f": 0.097, "Ag 4d": 0.07, "Au 5d": 0.1, "Ga 4s": 0.041, "Ga 4p": 0.61}}, "structure": {"cell": {"a": 4.498, "c": 10.543}, "sites": [["La", "2g", 0, 0.5, 0.2505], ["Ag", "1a", 0, 0, 0], ["Au", "1c", 0.5, 0.5, 0.5], ["Au", "1d", 0, 0, 0.5], ["Au", "2g", 0, 0.5, 0.8616], ["Ga", "1b", 0.5, 0.5, 0], ["Ga", "2g", 0, 0.5, 0.6251]], "relaxed_in": "r²SCAN", "starting_structure": "a calculated one from the Alexandria database"}, "ground_state": {"method": "r²SCAN", "program": "our DFT code", "energy_above_hull_meV_per_atom": 44, "magnetic_order": "none"}, "notes_on_the_results": {"notes": ["Within 1.5 eV of the Fermi level the density of states, per eV and atom and averaged over about 0.1 eV, is highest (0.69) at +0.25 eV. Within 1.5 eV of the Fermi level it is lowest (0.32) at the lower end of that range."]}, "run_times": {"this_property": ["Our DFT code, r²SCAN single point with density of states (10 atoms, 256 k-points, 1,575-point k-mesh for the density of states): 36 s on 16 vCPUs (AMD EPYC)."]}}